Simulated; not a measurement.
{"formula": "CuInSeS", "space_group": "Cc", "property": "surface energy and band edges", "of": {"face": "(0 1 0)", "termination": "Se, with In at 0.10 Å beneath it as cut"}, "method": {"name": "r²SCAN on a slab, with HSE06 for the band edges that are marked so", "program": "dft", "known_error": "In our tests on ten faces, ionisation energies were on average 0.4 eV off in HSE06 and 0.8 in r²SCAN, and up to 1.1 and 1.7 too low (MgO), and seven faces' affinities 0.3 and 0.4 eV off on average, and up to 0.9 and 1.2; the surface energy is untested."}, "notes": ["The cut breaks 4.4 Cu–Se (2.46 Å) and 4.4 In–S (2.51 Å) bonds per nm², for the two new faces together.", "The slab is bare and stoichiometric. A learned potential (PET-OMat) chose its cut and starting positions, from which r²SCAN relaxed it, with its middle held. A reconstruction may have been missed.", "The remaining notes are on the crystal's structure and ground state.", "r²SCAN puts Cu's and Ag's filled d levels too high, so such a compound's gap is typically 0.6 to 1.1 eV too narrow, and can close."], "structure": {"cell": {"a": 8.006, "b": 8.007, "c": 6.958, "beta": 125.06}, "sites": [["Cu", "4a", 0, 0.1088, 0], ["In", "4a", 0.0193, 0.3709, 0.4992], ["Se", "4a", 0.3713, 0.1419, 0.2489], ["S", "4a", 0.401, 0.3873, 0.7497]], "relaxed_in": "r²SCAN", "starting_structure": "a calculated one from the Open Quantum Materials Database", "slab": {"atoms": 40, "thickness_A": 20.0, "surface_cell": {"a": 6.96, "b": 6.96, "gamma": 109.8}}}, "values": {"surface_energy_J_per_m2": 0.45, "ionisation_energy_eV": 5.04, "electron_affinity_eV": 4.8, "ionisation_energy_hse06_eV": 5.65, "electron_affinity_hse06_eV": 4.64, "gap_at_face_eV": 0.25, "tensile_surface_stress_averaged_over_directions_N_per_m": 0.2, "outer_atoms_move_out_from_slab_middle_A": {"Se": 0.01}}, "ground_state": {"method": "r²SCAN", "program": "dft", "energy_above_hull_meV_per_atom": 2, "magnetic_order": "none"}, "notes_on_the_results": {"notes": ["Another cut of this face gives 0.47 J/m²."]}, "run_times": {"this_property": ["The learned potential PET-OMat, first guess at the structure, which DFT may not use (8 atoms): 12 s on 4 vCPUs (AMD EPYC).", "The learned potential PET-OMat, screening and relaxations of candidate slabs, 3 runs (at most 128 atoms): from 39 s (1 face) to 4.1 min (14 faces) on 16 vCPUs, summing to 5.5 min.", "r²SCAN relaxation in a fixed cell, 10 runs (16 k-points, cell with vacuum): from 26 s (24 atoms, 4 steps) to 60 s (40 atoms, 5 steps) on 16 vCPUs (AMD EPYC), summing to 6.7 min.", "r²SCAN single point, 13 runs (25 k-points, cell with vacuum): from 23 s (24 atoms) to 41 s (32 atoms) on 16 vCPUs (AMD EPYC), summing to 6.9 min.", "r²SCAN single point, 8 runs: from 19 s (24 atoms, 9 k-points, cell with vacuum) to 33 s (8 atoms, 225 k-points) on 4 vCPUs (AMD EPYC), summing to 3.3 min.", "r²SCAN single point with band energies, 5 runs (25 k-points, cell with vacuum): from 56 s (32 atoms, bands at 29 k-points) to 76 s (40 atoms, bands at 20 k-points) on 16 vCPUs (AMD EPYC), summing to 5.3 min.", "r²SCAN single point with band energies, 2 runs (8 atoms, bands at 1 k-point): 12 s (75 k-points) and 16 s (5×5×5 k-mesh) on 4 vCPUs (AMD EPYC).", "HSE06 single point with band energies (8 atoms, 75 k-points, bands at 1 k-point): 33 s on 16 vCPUs (AMD EPYC).", "HSE06 single point, 5 runs (24 atoms, 9 k-points, cell with vacuum): 65 to 93 s each on 16 vCPUs (AMD EPYC), summing to 6.3 min.", "Together these used 8.6 vCPU-hours.", "These runs were for 5 cuts of its faces together."]}}